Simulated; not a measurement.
{"formula": "Nb2Ru3Ir3", "space_group": "Pmmm", "property": "relaxed structure and formation energy", "method": {"name": "r²SCAN", "program": "dft", "known_error": "On alloys and other crystals with few anions or none in our tests, it missed measured formation enthalpies by 0.05 eV per atom and volumes by 1.5% on average. Its competing phases and elements may have used any of our builds. Put on one zero, their energies agreed within 0.13 meV per atom in nine of ten, but about one magnetic run in fifty ended in another state."}, "notes": ["A learned potential took the relaxation's first steps, and DFT finished it. No distortion of lower symmetry was looked for, except any that an order of spins or orbitals brings, so the crystal may be unstable against one.", "The values with spin–orbit coupling rest on a further run, with no atom moved. All the others leave it out.", "The hull is built from a list of measured and predicted phases of these elements, in the same method. Most of those were relaxed by a learned potential and then loosely by DFT, which in a few left the potential's cell as it was.", "In our tests the cohesive energies of 22 transition metals missed by 0.4 eV per atom on average, and a compound carries its elements' errors in proportion.", "The states at the Fermi level are averaged over about 0.1 eV.", "A label such as Ru1 counts that element's sites, in the structure's order.", "The formation energy is relative to bcc Nb, hcp Ru and fcc Ir.", "Our list of phases has no other structure of this formula, so none was compared."], "values": {"formation_energy_eV_per_atom": -0.455, "energy_above_hull_meV_per_atom": 4, "cohesive_energy_eV_per_atom": 7.1, "band_gap_eV": 0.0, "states_at_fermi_level_per_eV_per_atom": 0.8, "unenhanced_sommerfeld_coefficient_mJ_per_K2_per_mol_of_atoms": 1.9, "density_g_per_cm3": 15.1, "volume_Å3_per_atom": 14.65, "magnetic_order": "none", "formation_energy_with_spin_orbit_eV_per_atom": -0.455, "band_gap_with_spin_orbit_eV": 0.0, "states_at_fermi_level_with_spin_orbit_per_eV_per_atom": 0.8, "dimensions_of_bonding": 3, "is_polar": false, "nearest_neighbours_Å": {"Nb–Ru": 2.73, "Ir–Ir": 2.74, "Ru–Ir": 2.74}, "neighbours": {"Nb": "6 Ru (4 at 2.73 and 2 at 2.76 Å) and 6 Ir (4 at 2.75 and 2 at 2.76 Å) [cuboctahedron]", "Ru1": "4 Nb at 2.73 Å, 4 Ir at 2.75 Å and 4 Ru at 2.75 Å [cuboctahedron]", "Ru2": "8 Ir (4 at 2.74 and 4 at 2.75 Å) and 4 Nb at 2.76 Å [cuboctahedron]", "Ru3": "4 Nb at 2.73 Å, 4 Ir at 2.75 Å and 4 Ru at 2.75 Å [cuboctahedron]", "Ir1": "4 Ir at 2.74 Å, 4 Ru at 2.75 Å and 4 Nb at 2.76 Å [cuboctahedron]", "Ir2": "2 Ir at 2.74 Å, 6 Ru (2 at 2.74 and 4 at 2.75 Å) and 4 Nb at 2.75 Å [cuboctahedron]"}, "shortest_distances_of_other_pairs_Å": {"Nb–Nb": 3.85}, "lowest_mixture_of_other_formulas": [{"formula": "NbRuIr2", "space_group": "P4/mmm", "share_of_atoms": 0.75, "formation_energy_eV_per_atom": -0.547, "structure_is_from": "OQMD"}, {"formula": "Nb3Ru5", "space_group": "Pbam", "share_of_atoms": 0.167, "formation_energy_eV_per_atom": -0.292, "structure_is_from": "our own calculations"}, {"formula": "Ru", "share_of_atoms": 0.083}], "energy_above_that_mixture_meV_per_atom": 4}, "structure": {"cell": {"a": 3.886, "b": 3.886, "c": 7.761}, "sites": [["Nb", "2q", 0, 0, 0.2479], ["Ru", "1b", 0.5, 0, 0], ["Ru", "1d", 0.5, 0, 0.5], ["Ru", "1e", 0, 0.5, 0], ["Ir", "1g", 0, 0.5, 0.5], ["Ir", "2t", 0.5, 0.5, 0.2502]], "relaxed_in": "r²SCAN", "before_relaxation": {"source": "a calculated one from the Alexandria database", "space_group": "Pmmm", "cell": {"a": 3.911, "b": 3.92, "c": 7.83}, "sites": [["Nb", "2q", 0, 0, 0.2484], ["Ru", "1b", 0.5, 0, 0], ["Ru", "1d", 0.5, 0, 0.5], ["Ru", "1e", 0, 0.5, 0], ["Ir", "1g", 0, 0.5, 0.5], ["Ir", "2t", 0.5, 0.5, 0.2502]]}}, "notes_on_the_results": {"notes": ["The relaxed crystal is itself among the listed phases, one from Alexandria.", "No lower state came from starting with parallel or opposed spins. The first, coarse run had moments, which died in the relaxation."]}, "run_times": {"relaxation_and_ground_state": ["The learned potential PET-MAD, first guess at the structure, which DFT may not use (8 atoms): 12 s on 4 vCPUs (AMD EPYC).", "r²SCAN single point, 19 runs (8 atoms): from 9 s (300 k-points, light settings) to 24 s (294 k-points, spin-polarised, light settings) on 4 vCPUs (AMD EPYC), summing to 5.0 min.", "r²SCAN single point, 4 runs (16 atoms, spin-polarised, light settings): from 16 s (150 k-points) to 23 s (160 k-points) on 16 vCPUs (AMD EPYC), summing to 77 s.", "r²SCAN relaxation, 3 runs (8 atoms): from 12 s (800 k-points, 4 steps) to 21 s (320 k-points, spin-polarised, 5 steps) on 16 vCPUs (AMD EPYC), summing to 48 s.", "r²SCAN single point with band energies (8 atoms, 392 k-points, bands at 330 k-points): 9 s on 16 vCPUs (AMD EPYC).", "r²SCAN single point with density of states (8 atoms, 144 k-points, 1,152-point k-mesh for the density of states): 18 s on 4 vCPUs (AMD EPYC).", "r²SCAN+SOC single point with density of states (8 atoms, 144 k-points, 1,152-point k-mesh for the density of states): 18 s on 16 vCPUs (AMD EPYC).", "Together these used 63 vCPU-minutes."]}}